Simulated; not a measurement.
{"step": "HCl* → Cl* + H*", "face": "CoSi₂(110)", "about": "Part of a network of reactions for the thermal atomic layer deposition of CoSi2 on itself. The slab was cut from the crystal at rev-vdW-DF2's lattice (a = 5.349 Å), and is 7.6 Å thick, with its lowest 60% of atoms held and Co and Si outermost. In rev-vdW-DF2 its surface energy is 16% above that of the lowest face that was tried, (111), at chemical potentials midway between those of the film's equilibria with its two neighbouring solids. In rev-vdW-DF2's tests of this slab with Cl, CO and an adatom, a finer k-mesh than the energies' moved an energy of adsorption by up to 0.03 eV (1.8%), a wider cell (where the site was the same) by 0.02 eV (1.3%), and more held layers by 0.03 eV (1.8%), where the percentages are of those energies' mean size.", "method": "Plane-wave PAW DFT in our DFT code. rev-vdW-DF2 made the structures and vibrations, from starts that learned potentials proposed, and r²SCAN+rVV10, optB88-vdW and RPBE are single points on those structures. optB88-vdW is close kin to rev-vdW-DF2, so their agreement shows little, and RPBE has no dispersion, so it binds large fragments too weakly. A star marks what is adsorbed. Each fragment is alone in its cell on a clean face, where a film that grows is crowded and rough. Energies are electronic, with no zero-point energy unless they say so. The slab is Co30Si60, with its lowest 54 atoms held, in a cell of 1.21 nm² by 25 Å, with a dipole correction. Its k-mesh is 2×2 shifted for structures and 3×3 shifted for energies, which are extrapolated from a Gaussian smearing of 0.2 eV. Each energy had a search for lower electronic states. rev-vdW-DF2's also tested for a magnet, and the other methods have spin only where it found one. Wavenumbers are with the slab held still, so by the reduced mass the stretch of a bond to one of its atoms is too low, by up to about half where that atom is much the lighter. Reactants and products are each at their lowest found, and apart, from runs that aren't among those timed here. Free molecules and solids were relaxed in rev-vdW-DF2 too, in cells and meshes of their own, and each method has one cutoff for them and the slab. Atoms count as bonded within 1.22 times the sum of their covalent radii plus 0.1 Å, and hollows of different stacking aren't told apart.", "search": "The learned potential PET-MAD began 18 scans and 40 guesses with the bonds half made, and refined the lowest, which it also tried at 24 other places. Another learned potential climbed from 32 copies of the lowest tops. DFT tried 3 of the lowest paths, and a lower one may exist. Moves between sites and conformers are taken to be faster than the step. One calculator jumped between all these structures, which is the likely cause of any warning on its trajectory's energy.", "known_errors": ["Against 15 barriers of small molecules on Ru, Rh, Ir and NiAl, derived from measurements (three are those of functionals that match molecular beams, one of them RPBE), the mean absolute error was 0.41 eV (46% of the mean size) in rev-vdW-DF2, 0.50 (55%) in r²SCAN+rVV10, 0.35 (39%) in optB88-vdW and 0.16 (18%) in RPBE. On average rev-vdW-DF2 put the 7 from the gas 0.56 eV (77%) too low, the 5 splittings on the surface 0.29 eV (31%) too low and the 3 recombinations 0.28 eV (22%) too high. In rev-vdW-DF2, 29 differences between them of over 0.2 eV (0.87 on average) were 58% off, and 86% had the right sign. So rev-vdW-DF2 missed our pass mark (0.2 eV and 25%, with differences under 50% off and 85% right in sign). RPBE met it. Trends between faces are barely tested. No measured case had a halogen, a precursor or a large ligand, or was on Mo or a silicide.", "A random 162 steps were searched again on PET-MAD alone, about three times as hard and from another seed. In rev-vdW-DF2 its top was over 0.1 eV lower (about 14% of a typical barrier) in 24, and that much higher in 11. Only 10 of the lower ones were converged saddles that lead to the products, and those were at most 0.5 eV lower.", "As a test of the program alone, VASP made r²SCAN+rVV10 single points on the same structures for 1099 steps of smaller fragments without spin. Its barriers differed from our DFT code's by a mean 0.004 eV (0.6% of their mean size), and by at most 0.03."], "outcome": "The top is a saddle that was converged on DFT's forces, with a negative curvature along its mode. DFT relaxations from its two sides gave the structures before and after it. Those could stop at 0.05 eV/Å, so either may be a shelf and no true minimum.", "top_above_the_reactants_eV": {"rev-vdW-DF2": 0.08, "r²SCAN+rVV10": 0.1, "optB88-vdW": 0.1, "RPBE": 0.09, "range": "0.02 eV, of values near zero (0.02 eV without RPBE)"}, "top_above_the_free_molecule_eV": {"rev-vdW-DF2": -0.2, "r²SCAN+rVV10": -0.25, "optB88-vdW": -0.21, "RPBE": 0.17, "range": "0.42 eV, 202% of their mean size (0.05 eV without RPBE)", "signs": "differ, but only by RPBE's"}, "reaction_energy_eV": {"rev-vdW-DF2": -1.09, "r²SCAN+rVV10": -1.31, "optB88-vdW": -1.06, "RPBE": -0.92, "range": "0.39 eV, 36% of their mean size (0.25 eV without RPBE)", "signs": "agree"}, "rates": {"about": "By transition-state theory, at kT/h over the highest in free energy of the top and the two sides, with no tunnelling, diffusion or count of equivalent paths. Where two fragments meet, a constant is per site, and is to be multiplied by both coverages. The adsorbate's atoms vibrate harmonically on a rigid slab, with imaginary modes and those under 50 cm⁻¹ raised to that, which understates the entropy of what is loosely bound.", "°C": [200, 300, 400], "forward": {"rev-vdW-DF2_zero_point_change_to_the_top_eV": -0.07, "rev-vdW-DF2_prefactor_over_the_top_at_300_°C_per_s": "6.8e+11", "log10_rate_constant_per_s": {"rev-vdW-DF2": [11.8, 11.8, 11.8], "r²SCAN+rVV10": [11.6, 11.6, 11.6], "optB88-vdW": [11.6, 11.6, 11.7], "RPBE": [11.7, 11.7, 11.7], "range": [0.2, 0.2, 0.2], "range_without_RPBE": [0.2, 0.2, 0.2]}}, "backward": {"rev-vdW-DF2_zero_point_change_to_the_top_eV": -0.07, "rev-vdW-DF2_prefactor_over_the_top_at_300_°C_per_s": "1.9e+13", "log10_rate_constant_per_s": {"rev-vdW-DF2": [1.5, 3.6, 5.1], "r²SCAN+rVV10": [-1.0, 1.5, 3.3], "optB88-vdW": [1.7, 3.8, 5.2], "RPBE": [3.2, 5.0, 6.3], "range": [4.2, 3.5, 3.0], "range_without_RPBE": [2.7, 2.3, 1.9]}}, "from_the_gas": {"about": "Of an ideal gas that is trapped at every collision, and then either leaves or takes this step, on 15 sites a nm².", "collisions_per_site_and_s_at_10_Pa": [13000.0, 12000.0, 11000.0], "log10_chance_per_collision": {"rev-vdW-DF2": [-0.2, -0.4, -0.6], "r²SCAN+rVV10": [-0.1, -0.2, -0.3], "optB88-vdW": [-0.2, -0.3, -0.5], "RPBE": [-3.8, -3.4, -3.2], "range": [3.7, 3.2, 2.9], "range_without_RPBE": [0.1, 0.2, 0.3]}}}, "in_rev-vdW-DF2": {"apart": {"HCl*": "Cl to 1 Co", "Cl*": "Cl to 1 Co and 1 Si", "H*": "H to 1 Co and 1 Si"}, "along_the_path": {"before": {"eV_against_the_top_on_the_structures_mesh": -0.07, "parting_Cl1–H2_Å": 1.3, "bonded": "Cl to 1 Co"}, "top": {"eV_against_the_top_on_the_structures_mesh": 0.0, "parting_Cl1–H2_Å": 1.47, "bonded": "Cl to 1 Co; H to 1 Co"}, "after": {"eV_against_the_top_on_the_structures_mesh": -1.15, "parting_Cl1–H2_Å": 3.14, "bonded": "Cl to 1 Co and 1 Si; H to 1 Co and 1 Si"}}, "at_the_top": {"bonds_to_the_slab_Å": {"Cl1–Co(s)": [2.48], "H2–Co(s)": [1.81]}, "own_bonds_Å": {"Cl1–H2": 1.47}, "bader_charge_e": -0.22, "bader_charges_e": {"Cl1": -0.37, "H2": 0.15}, "work_function_eV": {"clean": 5.09, "with_it": 5.25}, "d_band_centre_of_the_bonded_atoms_when_clean_eV": -1.17, "largest_move_of_a_slab_atom_Å": 0.15, "wavenumbers_cm-1": "124i 57 86 432 453 1212", "structure_Å": "Cl1 0.00 0.00 2.62; H2 -0.98 0.33 1.57; Co(s) 0.08 0.01 0.15"}}, "notes": ["No barrier was sought between the gas and its adsorbed state."], "run_times": ["a search for a fragment's poses with the learned potential PET-MAD (92 atoms): 136 s on 16 vCPUs (AMD EPYC).", "a search for a step's saddles with the learned potential PET-MAD (92 atoms): 1,659 s on 16 vCPUs (AMD EPYC).", "rev-vdW-DF2 search for a saddle and its ends in our DFT code, with the learned potential PET-MAD choosing the steps, 2 runs (92 atoms): 419 to 529 s each on 16 vCPUs (AMD EPYC, Intel Xeon).", "rev-vdW-DF2 relaxation of a slab in our DFT code (90 atoms): 25 s on 16 vCPUs (AMD EPYC).", "rev-vdW-DF2 single point on a slab in our DFT code, with a search for lower electronic states, 3 runs (90 to 92 atoms): 59 to 470 s each on 16 vCPUs (AMD EPYC, Intel Xeon).", "r²SCAN+rVV10 single point on a slab in our DFT code, with a search for lower electronic states, 2 runs (90 to 92 atoms): 132 to 471 s each on 16 vCPUs (AMD EPYC, Intel Xeon).", "optB88-vdW single point on a slab in our DFT code, with a search for lower electronic states, 2 runs (90 to 92 atoms): 63 to 154 s each on 16 vCPUs (Intel Xeon).", "RPBE single point on a slab in our DFT code, with a search for lower electronic states, 2 runs (90 to 92 atoms): 38 to 82 s each on 16 vCPUs (AMD EPYC).", "searches for saddles and their ends with a learned potential, and not DFT (92 atoms): 28 s on one shared H100.", "rev-vdW-DF2 force constants of an adsorbate by finite differences in our DFT code (92 atoms): 235 s on 16 vCPUs (Intel Xeon)."]}